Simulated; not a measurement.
{"formula": "ScZn11Ga", "space_group": "C2/m", "property": "orbital make-up of the electronic states", "method": {"name": "r²SCAN, with Löwdin's projections of the states", "program": "our DFT code", "known_error": "In our tests on 61 crystals, our DFT code and VASP agreed within 0.05 eV on a centre and 1 point on a share nine times in ten, but another choice of orbitals often changes a share by 10 to 60% of itself, and typically moves a centre by 0.1 eV, or by 0.3 for an early metal's d and 0.7 for a metal's p."}, "notes": ["Our DFT code projects the states on free atoms' orbitals, made orthogonal by Löwdin's method, and our own script averages over energy, so counts and shares are approximate.", "A shell's centre is the mean energy of the middle 80% of its filled states, over all its element's atoms, and its marks are the means around their 10% and 90% points. Its count includes its share of the bonds, so a formally empty shell has one too.", "In our tests against measurement (in arXiv:1505.05245 and arXiv:2007.11150), r²SCAN put the d states of Zn and Cd 1.6 to 3.2 eV too high.", "Energies are from the Fermi level, and states are counted down to −17 eV. A shell may have gaps between its marks, so its centre is a mean and needn't be a level. Weight in a distant band can pull a mark far out, and the centre too.", "Densities of states are of both spins, and are converged to about 5%, except beside narrow peaks and in dips. Those at the Fermi level are averaged over about 0.1 eV, so beside a steep edge they take in its tail.", "The d shell of Sc is wide enough to take in part of the neighbours' states, so its weight in the filled states and at the Fermi level can be too high."], "caution": "Some of these results are doubtful; see the notes after them.", "values": {"filled_shells": {"Sc 3d": {"electrons_per_atom": 2.4, "centre_eV": -1.73, "lower_mark_eV": -5.8, "upper_mark_eV": -0.4}, "Zn 3d": {"electrons_per_atom": 10.0, "centre_eV": -8.04, "lower_mark_eV": -8.8, "upper_mark_eV": -7.4}, "Ga 4s": {"electrons_per_atom": 1.5, "centre_eV": -7.67, "lower_mark_eV": -10.9, "upper_mark_eV": -2.5}, "Ga 4p": {"electrons_per_atom": 3.6, "centre_eV": -4.4, "lower_mark_eV": -8.7, "upper_mark_eV": -1.2}}, "states_at_the_fermi_level_per_eV_per_atom": 0.23, "mean_states_per_eV_per_atom_in_ranges_from_the_fermi_level": {"−1.5 to 0 eV": 0.28, "−0.3 to 0 eV": 0.21, "0 to 0.3 eV": 0.24, "0 to 1.5 eV": 0.3}, "shares_at_the_fermi_level_percent": {"Sc 3d": 25, "Ga 4p": 8, "Zn 3d": 2, "Ga 4s": 1, "the rest": 63}, "states_at_the_fermi_level_per_eV_per_atom_of_its_element": {"Sc 3d": 0.74, "Zn 3d": 0.006, "Ga 4s": 0.036, "Ga 4p": 0.24}}, "structure": {"cell": {"a": 5.169, "b": 12.247, "c": 6.636, "beta": 112.86}, "sites": [["Sc", "2a", 0, 0, 0], ["Zn", "2c", 0, 0, 0.5], ["Zn", "4e", 0.25, 0.25, 0], ["Zn", "8j", 0.1109, 0.3922, 0.213], ["Zn", "8j", 0.1677, 0.1775, 0.3512], ["Ga", "2d", 0, 0.5, 0.5]], "relaxed_in": "r²SCAN", "starting_structure": "a calculated one from the Alexandria database"}, "ground_state": {"method": "r²SCAN", "program": "our DFT code", "energy_above_hull_meV_per_atom": 26, "magnetic_order": "none"}, "notes_on_the_results": {"notes": ["Within 1.5 eV of the Fermi level the density of states, per eV and atom and averaged over about 0.1 eV, is highest (0.54) at +1.35 eV. Within 1.5 eV of the Fermi level it is lowest (0.19) at −0.35 eV.", "The rest of the states lies in shells that aren't named, such as most elements' outer s, or in no orbital, as between the atoms. At the Fermi level it is so large that the named shells are a poor description. Most metals' empty p shells aren't projected on, so their neighbours' counts and shares take in part of that weight."]}, "run_times": {"this_property": ["Our DFT code, r²SCAN single point with density of states (13 atoms, 384 k-points, 2,475-point k-mesh for the density of states): 67 s on 16 vCPUs (AMD EPYC)."]}}